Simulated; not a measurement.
{"formula": "BaYAuSeS2", "space_group": "Cmcm", "property": "relaxed structure and formation energy", "method": {"name": "r²SCAN+rVV10", "program": "dft", "known_error": "On compounds with a large volume per atom in our tests, it missed measured formation enthalpies by 0.06 eV per atom and volumes by 1.7% on average. Its competing phases and elements may have used any of our builds. Put on one zero, their energies agreed within 0.13 meV per atom in nine of ten, but about one magnetic run in fifty ended in another state."}, "notes": ["A learned potential took the relaxation's first steps, and DFT finished it. No distortion of lower symmetry was looked for, except any that an order of spins or orbitals brings, so the crystal may be unstable against one.", "The values with spin–orbit coupling rest on a further run, with no atom moved. All the others leave it out.", "The hull is built from a list of measured and predicted phases of these elements, in the same method. Most of those were relaxed by a learned potential and then loosely by DFT, which in a few left the potential's cell as it was.", "In our tests the cohesive energies of 22 transition metals missed by 0.4 eV per atom on average, and a compound carries its elements' errors in proportion.", "Our list of phases has no other structure of this formula, so none was compared.", "The gap in r²SCAN+rVV10 is typically 20 to 30% too narrow, by our tests."], "values": {"formation_energy_eV_per_atom": -1.799, "energy_above_hull_meV_per_atom": 80, "cohesive_energy_eV_per_atom": 5.0, "band_gap_eV": 1.79, "gap_is_direct": false, "least_direct_gap_eV": 1.85, "density_g_per_cm3": 6.26, "volume_Å3_per_atom": 25.03, "magnetic_order": "none", "formation_energy_with_spin_orbit_eV_per_atom": -1.797, "band_gap_with_spin_orbit_eV": 1.76, "least_direct_gap_with_spin_orbit_eV": 1.84, "dimensions_of_bonding": 3, "is_polar": false, "nearest_neighbours_Å": {"Au–S": 2.46, "Au–Se": 2.67, "Y–S": 2.81, "Ba–Se": 3.18}, "neighbours": {"Ba": "2 Se at 3.18 Å, 6 S (4 at 3.31 and 2 at 3.61 Å) and 2 Au at 3.49 Å", "Y": "4 S at 2.81 Å and 2 Se at 2.87 Å [YS₄Se₂ octahedron, angles 85 to 95°]", "Au": "2 S at 2.46 Å and 2 Se at 2.67 Å [AuS₂Se₂ tetrahedron, angles 101 to 117°]", "Se": "2 Au at 2.67 Å, 2 Y at 2.87 Å and 2 Ba at 3.18 Å", "S": "1 Au at 2.46 Å, 2 Y at 2.81 Å and 3 Ba (2 at 3.31 and 1 at 3.61 Å)"}, "shortest_distances_of_other_pairs_Å": {"Y–Au": 3.38}, "lowest_mixture_of_other_formulas": [{"formula": "BaY2S4", "space_group": "Pnma", "share_of_atoms": 0.583, "formation_energy_eV_per_atom": -2.511, "structure_is_from": "the Materials Project"}, {"formula": "AuSe", "space_group": "C2/m", "share_of_atoms": 0.167, "formation_energy_eV_per_atom": -0.088, "structure_is_from": "the Materials Project"}, {"formula": "BaSe", "space_group": "Fm-3m", "share_of_atoms": 0.167, "formation_energy_eV_per_atom": -2.395, "structure_is_from": "the Materials Project"}, {"formula": "Au", "share_of_atoms": 0.083}], "energy_above_that_mixture_meV_per_atom": 80}, "structure": {"cell": {"a": 4.108, "b": 13.908, "c": 10.513}, "sites": [["Ba", "4c", 0, 0.2426, 0.25], ["Y", "4a", 0, 0, 0], ["Au", "4c", 0, 0.5399, 0.25], ["Se", "4c", 0, 0.9173, 0.25], ["S", "8f", 0, 0.3676, 0.5504]], "relaxed_in": "r²SCAN+rVV10", "before_relaxation": {"source": "a calculated one from the Open Quantum Materials Database", "space_group": "Cmcm", "cell": {"a": 4.14, "b": 14.139, "c": 10.629}, "sites": [["Ba", "4c", 0, 0.2401, 0.25], ["Y", "4a", 0, 0, 0], ["Au", "4c", 0, 0.5372, 0.25], ["Se", "4c", 0, 0.9155, 0.25], ["S", "8f", 0, 0.3697, 0.5518]]}}, "notes_on_the_results": {"notes": ["Through its 2 Se and 6 S, Ba shares faces with 2 Ba, edges with 4 Ba, 6 Y and 3 Au, and corners with 4 Y and 4 Au. Through its 2 Se and 4 S, Y shares edges with 6 Ba, 2 Y and 4 Au, and corners with 4 Ba and 2 Y (Y–Se–Y 133°). Through its 2 Se and 2 S, Au shares edges with 3 Ba and 4 Y, and corners with 4 Ba and 2 Au (Au–Se–Au 101°).", "The formation energy is relative to bcc Ba, hcp Y (ferromagnetic in r²SCAN+rVV10, unlike the real metal; the moments lower that metal by about 40 meV per Y atom), fcc Au, trigonal Se and orthorhombic S₈.", "No moments survive from a start with parallel spins.", "The band gap is indirect, from Γ to the zone-boundary point k = (0, 1, 0). The least direct gap lies at a point near k = (0, 0.83, 0). Here k is in the reciprocal axes of the conventional cell."]}, "run_times": {"relaxation_and_ground_state": ["The learned potential PET-MAD, first guess at the structure, which DFT may not use (12 atoms): 9 s on 4 vCPUs (Intel Xeon).", "r²SCAN+rVV10 single point, 3 runs (12 atoms): from 11 s (24 k-points) to 19 s (48 k-points, spin-polarised) on 4 vCPUs (AMD EPYC), summing to 47 s.", "r²SCAN+rVV10 relaxation (12 atoms, 48 k-points, 7 steps): 11 s on 16 vCPUs (AMD EPYC).", "r²SCAN+rVV10 single point with band energies (12 atoms, 48 k-points, bands at 52 k-points): 10 s on 16 vCPUs (AMD EPYC).", "r²SCAN+rVV10 single point with band energies (12 atoms, 48 k-points, bands at 8 k-points): 12 s on 4 vCPUs (AMD EPYC).", "r²SCAN+rVV10+SOC single point with band energies (12 atoms, 24 k-points, bands at 11 k-points): 13 s on 16 vCPUs (AMD EPYC).", "Together these used 14 vCPU-minutes."]}}